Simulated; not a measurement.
{"formula": "Na3Ag3CuCl8", "space_group": "C2/m", "property": "electric field gradients and quadrupole couplings", "method": {"name": "r²SCAN+U (U = 3 eV on Cu)", "program": "dft", "known_error": "In our tests on 74 crystals, none a known magnet or with a U, 83 quadrupole couplings lay typically 10% from the measured ones, but small ones can be far off, and in four salts with nearly degenerate d orbitals Fe's Mössbauer splittings were mostly 1.6 to 3 times too large."}, "notes": ["The gradients are for atoms at rest. Vzz is the tensor's principal value of largest size. A coupling is the size of eQVzz/h, for the isotope's tabulated quadrupole moment Q (Stone, IAEA, INDC(NDS)-0833, 2021). A site's number counts its element's sites in the structure's order.", "The gradients are those of the magnetic state, whose order, uneven filling of the orbitals or slight distortion can give a site a gradient or an asymmetry that the structure's symmetry forbids. Where it makes a site's atoms differ, the largest is given. An NQR line leaves out the hyperfine field of that order, which would split it.", "The remaining notes are on the crystal's structure and ground state.", "In our tests on five chlorides and bromides, the gap in r²SCAN with a U was up to 1.5 eV too narrow.", "r²SCAN+U can choose the wrong magnetic order, or give one to a crystal that really has none.", "Where Cu is beyond divalent, the gap and the moments can be false: r²SCAN with a U gave both to LaCuO₃, whose films are paramagnetic metals (Wang et al., arXiv:2504.07369, 2025)."], "caution": "Some of these results are doubtful; see the notes after them.", "structure": {"cell": {"a": 13.576, "b": 7.829, "c": 7.709, "beta": 123.94}, "sites": [["Na", "2a", 0, 0, 0], ["Na", "4f", 0.25, 0.25, 0.5], ["Ag", "2d", 0, 0.5, 0.5], ["Ag", "4e", 0.25, 0.25, 0], ["Cu", "2b", 0, 0.5, 0], ["Cl", "4i", 0.2459, 0, 0.7551], ["Cl", "4i", 0.2489, 0, 0.2506], ["Cl", "8j", 0.0021, 0.2894, 0.2163]], "relaxed_in": "r²SCAN+U (U = 3 eV on Cu)", "starting_structure": "a calculated one from the Alexandria database"}, "values": {"sites": {"Na1": {"Vzz_1e21_V_per_m2": 0.47, "asymmetry": 0.51, "isotope": "23Na", "quadrupole_coupling_size_MHz": 1.18, "highest_NQR_line_MHz": 0.617}, "Na2": {"Vzz_1e21_V_per_m2": 0.39, "asymmetry": 0.21, "isotope": "23Na", "quadrupole_coupling_size_MHz": 0.983, "highest_NQR_line_MHz": 0.495}, "Ag1": {"Vzz_1e21_V_per_m2": -2.97, "asymmetry": 0.69}, "Ag2": {"Vzz_1e21_V_per_m2": 4.48, "asymmetry": 0.8}, "Cu": {"Vzz_1e21_V_per_m2": -16.4, "asymmetry": 0.01, "Vzz_axis": "at 89° to its shortest bond (to Cl)", "isotope": "63Cu", "quadrupole_coupling_size_MHz": 87.1, "highest_NQR_line_MHz": 43.6}, "Cl1": {"Vzz_1e21_V_per_m2": -3.6, "asymmetry": 0.32, "isotope": "35Cl", "quadrupole_coupling_size_MHz": 7.1, "highest_NQR_line_MHz": 3.61}, "Cl2": {"Vzz_1e21_V_per_m2": -0.47, "asymmetry": 0.14, "isotope": "35Cl", "quadrupole_coupling_size_MHz": 0.927, "highest_NQR_line_MHz": 0.465}, "Cl3": {"Vzz_1e21_V_per_m2": 8.8, "asymmetry": 0.09, "isotope": "35Cl", "quadrupole_coupling_size_MHz": 17.4, "highest_NQR_line_MHz": 8.7}}}, "ground_state": {"method": "r²SCAN+U", "program": "dft", "energy_above_hull_meV_per_atom": 21, "magnetic_order": "antiferromagnetic"}, "notes_on_the_results": {"notes": ["By Löwdin's projections, Cu's d orbitals hold 9.41 electrons, and dxy + dx²−y² − (dxz + dyz)/2 − dz² is −0.55, with z along the axis of Vzz. These counts move charge from anions to cations, so they compare only between sites with like neighbours, and to about 0.03 electron. A positive imbalance makes Vzz more positive, but uneven p orbitals, which aren't counted, often outweigh it.", "Where the asymmetry is near 1, Vzz's sign and axis say little.", "The remaining notes are on the crystal's structure and ground state.", "The spins lie 7.7 Å or more apart and hardly couple, so they would be paramagnetic at all but the lowest temperatures.", "The electrons with a U may settle in several states, and this is the lowest that a search found in this cell."]}, "run_times": {"this_property": ["r²SCAN+U single point with electric field gradients (30 atoms, 64 k-points, spin-polarised): 83 s on 16 vCPUs (Intel Xeon).", "r²SCAN+U single point (30 atoms, 64 k-points, spin-polarised): 4.5 min on 16 vCPUs (Intel Xeon).", "Together these used 94 vCPU-minutes."]}}